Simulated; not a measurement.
{"formula": "K3SrNi2F9", "space_group": "P-3m1", "property": "refractive index and optical absorption", "method": {"name": "r²SCAN+U by independent particles, moved to HSE06's gap, without excitons, local fields, phonons or spin–orbit coupling", "program": "dft", "known_error": "We have no test on magnets, and in our tests on 54 other crystals with direct gaps over 1.2 eV, it missed the refractive index measured below the gap by 3% on average."}, "notes": ["In a magnet one shift for all transitions is crude, and those within an ion's own shell, which colour many such crystals, are missing.", "The onsets share the error of HSE06's gap. In our tests on 44 magnetic insulators of 3d metals, HSE06 missed the measured gap, mostly an edge of absorption, by 0.7 eV on average, and was usually too wide.", "The remaining notes are on the crystal's structure and ground state.", "In our tests on five chlorides and bromides, the gap in r²SCAN with a U was up to 1.5 eV too narrow. We have tested no fluoride, whose gap may be several eV too narrow.", "r²SCAN+U can choose the wrong magnetic order, or give one to a crystal that really has none."], "structure": {"cell": {"a": 5.852, "c": 7.716}, "sites": [["K", "1a", 0, 0, 0], ["K", "2d", "1/3", "2/3", 0.2771], ["Sr", "1b", 0, 0, 0.5], ["Ni", "2d", "1/3", "2/3", 0.8483], ["F", "3e", 0.5, 0, 0], ["F", "6i", 0.1743, 0.8257, 0.7009]], "relaxed_in": "r²SCAN+U (U = 2.4 eV on Ni)", "starting_structure": "a calculated one from the Alexandria database"}, "values": {"refractive_index_at_long_wavelengths": 1.46, "electronic_permittivity": 2.14, "refractive_index_at_589_nm": 1.47, "refractive_index_at_589_nm_by_polarisation": {"across c": 1.47, "along c": 1.48}, "birefringence_at_long_wavelengths": 0.009, "birefringence_at_589_nm": 0.01, "abbe_number": 80, "onset_of_direct_absorption_at_1_per_μm_eV": 6.8, "onset_above_band_gap_eV": 0.28, "onset_of_direct_absorption_at_10_per_μm_eV": 6.85, "direct_absorption_at_589_nm_per_μm": 0, "efficiency_of_an_ideal_solar_cell_0.5_μm_thick_by_direct_absorption_percent": 0.0}, "ground_state": {"method": "r²SCAN+U", "program": "dft", "energy_above_hull_meV_per_atom": 58, "magnetic_order": "antiferromagnetic"}, "notes_on_the_results": {"notes": ["Every transition is moved up by 1.09 eV, which makes the least direct gap 6.55 eV, as in HSE06. The band gap in HSE06 is 6.52 eV, and without phonons nothing is absorbed between the two.", "The transition across r²SCAN+U's least direct gap, at L, is forbidden or nearly so: its Kane energy 2|p|²/m is under 0.01 eV. No transition at that point up to 3.0 eV higher has a mean Kane energy of 1 eV.", "The polarisations' onsets lie close together: their spread, from where one reaches 1 per μm to where all do, is 0.03 eV.", "Up to 14 eV, the mean ε₂, smoothed by 0.1 eV, has 5 peaks, of which the lowest in energy and the most prominent are 1.2 at 7.0 eV, 0.85 at 8.5 eV, 1.2 at 9.4 eV and 1.8 at 12.9 eV."]}, "run_times": {"this_property": ["HSE06 single point with band energies (15 atoms, 36 k-points, bands at 4 k-points, spin-polarised): 50 s on 16 vCPUs (Intel Xeon).", "r²SCAN+U single point with independent-particle optics (15 atoms, 240 k-points, 131 bands, k·p interpolation between the k-points, spin-polarised): 62 s on 16 vCPUs (Intel Xeon).", "r²SCAN+U single point with independent-particle optics (15 atoms, 240 k-points, 1 k-point for the optics, 45 empty bands, spin-polarised): 34 s on 16 vCPUs (Intel Xeon).", "Together these used 39 vCPU-minutes."]}}